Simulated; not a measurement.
{"formula": "RbBeCmF6", "space_group": "P2_1/m", "property": "relaxed structure and formation energy", "method": {"name": "r²SCAN", "program": "dft", "known_error": "On compounds of Pa to Cm in our tests, with or without rVV10, it missed over 50 measured formation enthalpies by 0.07 to 0.08 eV per atom and 147 volumes by 2.2% on average."}, "notes": ["DFT took every step of the relaxation. No distortion of lower symmetry was looked for, except any that an order of spins or orbitals brings, so the crystal may be unstable against one.", "The values with spin–orbit coupling rest on a further run, with no atom moved and the spins started along c. All the others leave it out. With Pa to Cm we haven't tested the coupling's effect on the formation energy against measurement, and it can differ much between functionals and between programs.", "The hull is built from a list of measured and predicted phases of these elements, in the same method. Most of those were relaxed by a learned potential and then loosely by DFT, which in a few left the potential's cell as it was.", "In our tests the cohesive energies of Th to Cm missed by up to 1 eV per atom.", "The density takes Cm's mass number as 247.", "A label such as F1 counts that element's sites, in the structure's order.", "Our list of phases has no other structure of this formula, so none was compared.", "Nearly all the compounds of Cm from which the hull is built are copies of like elements' compounds, so a missing competing phase is likelier than usual.", "Curium has no stable isotope, so this crystal is radioactive.", "The gap of a halide in r²SCAN is typically 25 to 35% too narrow, by our tests.", "With spin–orbit coupling a gap in r²SCAN is usually too narrow, so it needn't be nearer the real one than the gap without.", "r²SCAN can choose the wrong magnetic order, or give one to a crystal that really has none."], "values": {"formation_energy_eV_per_atom": -3.783, "energy_above_hull_meV_per_atom": 0, "cohesive_energy_eV_per_atom": 5.29, "band_gap_eV": 4.97, "gap_is_direct": true, "least_direct_gap_eV": 4.97, "density_g_per_cm3": 5.74, "volume_Å3_per_atom": 14.64, "magnetic_order": "antiferromagnetic", "kind_of_order_is_decided_in_this_method": true, "net_moment_μB_per_formula_unit": 0.0, "formation_energy_with_spin_orbit_eV_per_atom": -3.77, "band_gap_with_spin_orbit_eV": 3.98, "dimensions_of_bonding": 3, "is_polar": false, "nearest_neighbours_Å": {"Be–F": 1.54, "Cm–F": 2.35, "Rb–F": 2.85}, "neighbours": {"Rb": "12 F at 2.85 to 3.41 Å [2 more F at 3.74 Å]", "Be": "4 F (1 at 1.54, 2 at 1.55 and 1 at 1.56 Å) [BeF₄ tetrahedron]", "Cm": "8 F at 2.35 to 2.44 Å", "F1": "1 Be at 1.54 Å, 1 Cm at 2.37 Å and 1 Rb at 3.20 Å", "F2": "1 Be at 1.56 Å, 1 Cm at 2.44 Å and 3 Rb (2 at 3.10 and 1 at 3.41 Å)", "F3": "1 Be at 1.55 Å, 1 Cm at 2.36 Å and 2 Rb at 3.08 and 3.13 Å", "F4": "2 Cm at 2.35 and 2.36 Å (112° apart) and 2 Rb at 2.85 and 2.91 Å"}, "shortest_distances_of_other_pairs_Å": {"Rb–Be": 3.46, "Be–Cm": 3.74, "Cm–Cm": 3.91}, "lowest_mixture_of_other_formulas": [{"formula": "RbBeF3", "space_group": "Pnma", "share_of_atoms": 0.556, "formation_energy_eV_per_atom": -3.378, "structure_is_by_analogy": true}, {"formula": "CmF3", "space_group": "Pnma", "share_of_atoms": 0.444, "formation_energy_eV_per_atom": -4.27, "structure_is_by_analogy": true}], "energy_above_that_mixture_meV_per_atom": -9}, "structure": {"cell": {"a": 6.478, "b": 6.042, "c": 7.32, "beta": 113.1}, "sites": [["Rb", "2e", 0.0813, 0.25, 0.2196], ["Be", "2e", 0.7658, 0.25, 0.5322], ["Cm", "2e", 0.3876, 0.25, 0.8179], ["F", "2e", 0.5586, 0.25, 0.585], ["F", "2e", 0.983, 0.25, 0.7259], ["F", "4f", 0.2337, 0.5431, 0.5932], ["F", "4f", 0.3144, 0.5025, 0.0312]], "relaxed_in": "r²SCAN", "before_relaxation": {"source": "a guess, made by putting other elements into another crystal's structure, with its cell estimated from like compounds, by learned potentials and a fit to DFT's volumes", "space_group": "P2_1/m", "cell": {"a": 6.526, "b": 5.94, "c": 7.241, "beta": 113.34}, "sites": [["Rb", "2e", 0.0808, 0.25, 0.2129], ["Be", "2e", 0.7709, 0.25, 0.5385], ["Cm", "2e", 0.3902, 0.25, 0.8169], ["F", "2e", 0.5739, 0.25, 0.6021], ["F", "2e", 0.9937, 0.25, 0.7292], ["F", "4f", 0.2375, 0.5375, 0.5894], ["F", "4f", 0.3204, 0.5025, 0.0276]]}}, "notes_on_the_results": {"notes": ["Through its 4 F, Be shares corners with 4 Cm. Through its 8 F, Cm shares edges with 2 Cm, and corners with 4 Be. That count leaves out Rb.", "The formation energy is relative to bcc Rb, hcp Be, antiferromagnetic distorted double hcp Cm and F₂ molecules.", "The relaxed crystal is itself among the listed phases, one built by analogy with a form of RbYBeF₆.", "The band gap is direct, at the zone-boundary point k = (0, 0, 0.5). The conduction bands are as low at the zone-boundary point k = (0.5, 0, 0), to within 0.01 eV. Here k is in the reciprocal axes of the conventional cell."]}, "run_times": {"relaxation_and_ground_state": ["r²SCAN single point, 10 runs (spin-polarised): from 23 s (18 atoms, 36 k-points, light settings) to 66 s (36 atoms, 12 k-points, light settings) on 4 vCPUs (Intel Xeon), summing to 7.1 min.", "r²SCAN single point, 8 runs (spin-polarised): from 10 s (36 atoms, 12 k-points, light settings) to 39 s (18 atoms, 150 k-points) on 16 vCPUs, summing to 2.7 min.", "r²SCAN relaxation (18 atoms, 36 k-points, spin-polarised, 10 steps): 70 s on 16 vCPUs (Intel Xeon).", "r²SCAN single point with band energies, 2 runs (18 atoms, 150 k-points, spin-polarised): 95 s (bands at 104 k-points) and 2.0 min (bands at 38 k-points) on 16 vCPUs (Intel Xeon).", "r²SCAN single point with band energies (18 atoms, 24 k-points, bands at 13 k-points, spin-polarised): 70 s on 4 vCPUs (Intel Xeon).", "r²SCAN+SOC single point with band energies, 2 runs (18 atoms, 24 k-points): 86 s (bands at 13 k-points) and 22 min (with a search for the band edges over many further k-points) on 16 vCPUs (Intel Xeon).", "Together these used 8.7 vCPU-hours."]}}